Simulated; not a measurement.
{"formula": "Rb2ZnBr4", "space_group": "P2_1/c", "property": "band gap under pressure", "method": {"name": "r²SCAN+rVV10, from cells of slightly less and more volume with the shape and atoms relaxed, at 0 K", "program": "dft", "known_error": "In our tests of r²SCAN on nine mostly stiff crystals without moments, the gap's dE/d ln V was on average 1.0 eV from the measured one and its dE/dP 7 meV per GPa, though a soft crystal's error per GPa can be many times that."}, "notes": ["The remaining notes are on the crystal's structure and ground state.", "The gap of a halide in r²SCAN+rVV10 is typically 25 to 35% too narrow, by our tests."], "caution": "Some of these results are doubtful; see the notes after them.", "values": {"gap_slope_with_pressure_meV_per_GPa": 51.6, "gap_slope_with_log_volume_eV": -0.79, "least_direct_gap_slope_with_log_volume_eV": -0.79, "hydrostatic_bulk_modulus_GPa": 15.3}, "structure": {"cell": {"a": 7.487, "b": 9.576, "c": 15.439, "beta": 120.88}, "sites": [["Rb", "4e", 0.1035, 0.0104, 0.3253], ["Rb", "4e", 0.3409, 0.1186, 0.1065], ["Zn", "4e", 0.3272, 0.7246, 0.0777], ["Br", "4e", 0.1012, 0.6875, 0.6332], ["Br", "4e", 0.2169, 0.6691, 0.4165], ["Br", "4e", 0.344, 0.0241, 0.5813], ["Br", "4e", 0.3304, 0.1897, 0.8041]], "relaxed_in": "r²SCAN+rVV10", "starting_structure": "a calculated one from the Materials Project"}, "ground_state": {"method": "r²SCAN+rVV10", "program": "dft", "energy_above_hull_meV_per_atom": 0, "band_gap_eV": 4.39, "magnetic_order": "none"}, "notes_on_the_results": {"notes": ["With 2% less and more volume (steps of 0.02 in ln V), and the shape and atoms relaxed, the pressure changes by +0.32 and −0.29 GPa, which is a bulk modulus of 15.3 GPa. Each 1% of volume changes a by 0.42%, b by 0.22% and c by 0.40%, and the angles too.", "The r²SCAN+rVV10 gap changes by +15 meV when squeezed and by −16 meV when stretched, so dE/d ln V is −0.79 eV and dE/dP is 51.6 meV per GPa.", "The gap stays direct, so the least direct gap has nearly the same slope.", "A slope of under 1 eV in the volume is within the method's error, so even its sign is unsure."]}, "run_times": {"this_property": ["r²SCAN+rVV10 relaxation in a fixed cell, 7 runs (28 atoms, 40 k-points): from 19 s (1 step) to 41 s (4 steps) on 16 vCPUs (AMD EPYC), summing to 3.4 min.", "r²SCAN+rVV10 single point with band energies, 3 runs (28 atoms, 12 k-points): from 12 s (bands at 21 k-points) to 16 s (bands at 22 k-points) on 16 vCPUs (AMD EPYC), summing to 42 s.", "Together these used 65 vCPU-minutes."]}}